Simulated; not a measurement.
{"property": "binding of a point defect to a dislocation", "host": "GaAs", "host_structure": "zinc-blende", "dislocation": "90° Shockley partial", "burgers_vector": "1/6⟨112⟩, 2.31 Å long", "line": "⟨110⟩", "glide_plane": "{111}", "core": "Ga core", "form": "glide set, with the double-period reconstruction", "defect": "Mn in place of Ga", "series": ["Substitutes for Ga, and its vacancy, at the 90° Shockley partial (Ga core; double period) in GaAs, by defect", "Mn in place of Ga at the dislocations of GaAs, by dislocation"], "definition": "The defect's energy in the perfect crystal less that at its best place found at the core, each over the same cell without it, so that a positive value means attraction. The defect is defined by the atoms added and removed, and may take any shape. The main value has the Fermi level at the middle of each method's own gap, and on each side the charge that HSE06 makes stable there, among those found. The cores' own bands keep their filling.", "cell": "A periodic cell of 576 atoms, 16.0 Å long along the line, has two straight dislocations of opposite sign, joined by a ribbon of intrinsic stacking fault. Each lies 20 Å from the nearest other, and the cell was strained to cancel its mean stress, except along the line. The two cores are chemically unlike, and can carry opposite charges, which shifts each one's electrostatic potential. One dislocation takes the defect.", "method": "Plane-wave PAW DFT in our DFT code, at 0 K, with no vibrations or spin–orbit coupling. Every run has a cutoff of 330 eV (the middle of its fade, and below the program's default for many elements), with our DFT code's larger frozen core for As, and Gaussian smearing of 0.01 eV. r²SCAN relaxed the structures, at its own lattice. The values in HSE06 and a dielectric-dependent r²SCAN hybrid (8.6% exact exchange, which is 1/ε∞ in r²SCAN) are single points on those. Each supercell's energy follows our DFT code's search for lower electronic states, magnetic ones included. The reference is a perfect supercell of 576 atoms with the same length along the line. Forces are under 0.02 eV/Å, at the k-point (¼, ¼, ¼). Charged cells have Kumagai and Oba's correction, with r²SCAN's static permittivity (a mean of 13.7), and the two cells are aligned by the potential at the atoms farthest from the cores. A charge counts only where our own test finds its carriers bound to the defect, and not spread through the cell or along a core. A carrier that only a hybrid's own relaxation would trap is missed.", "search": "At the core the learned potential PET-OMat made 64 relaxations, from unlike sites and from random leaps. At each charge of the main search another learned potential relaxed 44 starts. DFT relaxed 29 structures: the lowest of those and some sites picked for their strain or bonding, and at other charges its own lowest and some with a bond opened. The perfect crystal was searched likewise, with 6 in DFT.", "known_errors": "This kind of calculation missed its small check against measurements. In Si, r²SCAN binds neutral O 44% and neutral B 90% more strongly than measured, and neutral Au 53% more weakly, though measurements average over sites. A weaker check of sites, mostly against images of nitride alloys, passed with 9 of 10: in eight cases in GaN, AlN and diamond (four from one experiment) r²SCAN puts the solute on the observed side of the core, as its size alone would, and in GaN it picks the dislocation that gathers more Al, but not the one that gathers more Mg. Binding energies in other hosts, and the charge levels, are unchecked. In 15 repeats, a cell with 1.8 times the atoms changed r²SCAN's binding by 0.025 eV (3%) on average, and by up to 0.08 eV (20%) for a charged dopant in GaAs. In 5, a longer line changed it by 0.016 eV (1%) on average. In 29 random cases, two searches from different seeds, one twice as wide and neither with exchanges of atoms, gave main values within 0.05 eV in 25. For a vacancy and an interstitial in SiC they differed by 0.6 and 0.7 eV (19 and 66%). In 6 cases the energy at some charge differed by over 0.1 eV, so the other charges and the levels are less sure. On 67 bindings in 14 semiconductors, r²SCAN in VASP differed by 0.024 eV (2%) on average, and at most by 0.18 eV (43%), for Cu in InP. That leaves out five in which VASP ended in another spin state, and those in which it gave no value. In 58 tests of r²SCAN, PBEsol and RPBE on small cells, these settings gave forces within 0.5% of those at 600 eV with the default cores.", "doubts": ["A charged defect's binding here includes the electrostatic potential of a charged line, which depends on the distance to the other core, and in a real crystal on its screening."], "charge": {"at_the_core": 1, "in_the_perfect_crystal": -1}, "binding_energy_eV": {"r²SCAN": 0.19, "HSE06": 0.29, "dielectric-dependent r²SCAN hybrid": 0.17}, "agreement": "All find attraction. They span 0.12 eV, or 55% of their mean size.", "by_charge": {"+2": {"r²SCAN at the core": "4 As + 2 Ga at 2.52–3.05 Å, 4.0 μB, but not stable while the clean core is neutral, so the core itself may hold these carriers", "r²SCAN in the perfect crystal": "leaves holes in a band"}, "+1": {"r²SCAN at the core": "4 As + 1 Ga at 2.52–3.14 Å, 5.0 μB", "r²SCAN in the perfect crystal": "4 As at 2.47–2.48 Å, 3.0 μB", "binding_eV": {"r²SCAN": 1.06, "HSE06": 1.59}}, "0": {"r²SCAN at the core": "4 As at 2.49–2.56 Å, 4.0 μB", "r²SCAN in the perfect crystal": "4 As at 2.47–2.48 Å, 4.0 μB", "binding_eV": {"r²SCAN": 0.52, "HSE06": 0.64}}, "−1": {"r²SCAN at the core": "4 As at 2.52–2.57 Å, 5.0 μB", "r²SCAN in the perfect crystal": "4 As at 2.49 Å, 5.0 μB", "binding_eV": {"r²SCAN": 0.16, "HSE06": 0.19}}, "−2": {"r²SCAN at the core": "leaves electrons in a band", "r²SCAN in the perfect crystal": "leaves electrons in a band"}}, "charge_levels": {"about": "Transitions between the charges that count, in eV above the perfect crystal's valence edge, so with no shallow, hydrogen-like ones. HSE06 has only the charges that r²SCAN makes stable, or nearly so, in or near its gap, at the core or in the crystal. The core's are given only within the window in which the clean core stays neutral, as judged by the clean array's bands and by opening a bond to trap two carriers. Here it's narrowed by a deeper trap, which separate runs found by relaxing a guest's charged form without the guest.", "r²SCAN": {"crystal's_gap": 0.96, "in_the_perfect_crystal": {"0/−1": 0.11}, "window": [0.25, 0.82], "at_the_core": {"+1/−1": 0.49}, "binding_eV_with_the_Fermi_level_at_the_window's_ends": [0.65, 0.16]}, "HSE06": {"crystal's_gap": 1.36, "in_the_perfect_crystal": {"0/−1": 0.09}, "window": [0.48, 1.19], "at_the_core": {"+1/−1": 0.73}, "binding_eV_with_the_Fermi_level_at_the_window's_ends": [0.69, 0.19]}}, "by_place": {"about": "r²SCAN's binding at each unlike place that it relaxed, with the charge 0 there and in the perfect crystal. It leaves out 4 where the defect didn't hold that charge or the other dislocation changed, which may be lower.", "columns": ["x from the core's middle (Å)", "y", "the clean site's volume (% over the crystal's)", "nearest atoms", "binding (eV)"], "rows": [[-0.2, -2.8, 6.9, "4 As at 2.49–2.56 Å", 0.52], [0.5, 0.6, 0.2, "3 As + 1 Ga at 2.42–2.64 Å", 0.48], [-0.6, 0.6, -0.3, "3 As + 1 Ga at 2.42–2.63 Å", 0.46], [-0.8, 0.5, 0.2, "3 As + 1 Ga at 2.47–2.63 Å", 0.45], [0.6, 0.5, -0.3, "3 As + 1 Ga at 2.46–2.64 Å", 0.38], [2.2, 3.8, -5.1, "4 As at 2.44–2.45 Å", -0.08]]}, "structures_in_r²SCAN": {"about": "Of the main states. Atoms are given in Å from the guest, with z along the line, and at the core y normal to {111}. The crystal's nearest neighbours are 2.45 Å apart. A Löwdin charge depends on its basis, and suits only a comparison of the two places.", "clean_core": {"period_ang": 8.02, "in_8.02_ang_of_line": {"rings_of_3_4_5_or_7_atoms": {"5": 4, "7": 8}, "atoms_without_their_four_usual_neighbours": {"Ga bonded to 3 As and 1 Ga": 4}}, "shortest_and_longest_bonds_ang": {"Ga–As": [2.4, 2.6], "Ga–Ga": [2.47, 2.47]}, "least_and_greatest_bond_angle_deg": [92, 136]}, "at_the_core": {"ang_from_the_core's_middle": 1.0, "side": "level with its middle", "clean_site's_Voronoi_volume_percent_over_the_crystal's": 0.2, "clean_site's_neighbours": {"As": 3, "Ga": 1}, "electron's_potential_energy_at_the_clean_site_over_the_far_atoms'_eV": 0.7, "nearest_atoms": "4 As + 1 Ga at 2.52–3.14 Å", "ang_off_its_site": 1.56, "host_atoms_that_moved_over_0.3_bonds": 1, "Lowdin_charge_e": 1.09, "moment_added_to_the_cell_muB": 5.0, "guest's_Hirshfeld_moment_muB": 4.38, "charge_correction_eV": 0.06, "atoms": ["Mn 0.00 0.00 0.00", "As 1.44 -0.89 1.86", "As 0.62 2.44 0.10", "As 0.96 -0.76 -2.24", "Ga -2.41 0.16 -1.78", "As -3.01 -0.80 0.37", "Ga -2.08 0.20 2.52", "Ga 0.15 0.12 3.61", "Ga -0.33 3.34 -1.93", "Ga 0.88 -3.22 -1.98", "Ga 3.48 -0.04 -1.95", "Ga 0.98 -3.28 2.09", "Ga -0.39 3.42 2.08", "As -2.62 2.56 -1.89", "As -2.65 2.56 2.15", "Ga 3.74 -0.09 2.10", "Ga -2.76 -3.29 0.16", "Ga 2.91 3.23 0.10"]}, "in_the_perfect_crystal": {"nearest_atoms": "4 As at 2.49 Å", "ang_off_its_site": 0.0, "host_atoms_that_moved_over_0.3_bonds": 0, "Lowdin_charge_e": 1.06, "moment_added_to_the_cell_muB": 5.0, "guest's_Hirshfeld_moment_muB": 4.35, "charge_correction_eV": 0.05, "atoms": ["Mn 0.00 0.00 0.00", "As 1.18 -0.83 2.03", "As 1.18 -0.83 -2.03", "As 0.00 2.49 0.00", "As -2.35 -0.83 0.00", "Ga 0.03 -0.02 -4.00", "Ga 0.03 -0.02 4.00", "Ga -1.14 3.29 -1.98", "Ga -3.48 -0.02 -1.98", "Ga -1.14 3.29 1.99", "Ga -3.48 -0.02 1.99", "Ga 2.30 3.29 0.00", "Ga 3.46 -0.02 2.03", "Ga -2.34 -3.26 0.00", "Ga 1.17 -3.26 2.03", "Ga 3.46 -0.02 -2.02", "Ga 1.18 -3.26 -2.02"]}}, "run_times": ["r²SCAN relaxation of the host alone in the dipole's cell, with a search for lower electronic states, in our DFT code (576 atoms): 49 s on one H100.", "a search of a defect's sites and shapes, with the learned potential PET-OMat, 2 runs (576 atoms): 148 to 152 s each on 16 vCPUs (AMD EPYC).", "r²SCAN relaxation of the defect in the dipole's cell, with a search for lower electronic states, in our DFT code, 29 runs (576 atoms): 80 to 160 s each on one H100.", "relaxations with a learned potential, and not DFT, 10 runs (576 atoms): 2 to 8 s each on one shared H100.", "r²SCAN relaxation of the host after the guest has left, in the dipole's cell, with a search for lower electronic states, in our DFT code, 4 runs (576 atoms): 56 to 67 s each on one H100.", "HSE06 single point of the defect in the dipole's cell, with a search for lower electronic states, in our DFT code, 4 runs (576 atoms): 201 to 246 s each on one H100.", "HSE06 single point of the host alone in the dipole's cell, with a search for lower electronic states, in our DFT code (576 atoms): 87 s on one H200.", "r²SCAN relaxation of carriers that the clean core traps, in the dipole's cell, with a search for lower electronic states, in our DFT code, 2 runs (576 atoms): 49 to 93 s each on one H200.", "HSE06 single point of carriers that the clean core traps, in the dipole's cell, with a search for lower electronic states, in our DFT code (576 atoms): 87 s on one H200.", "dielectric-dependent r²SCAN hybrid single point of the defect in the dipole's cell, with a search for lower electronic states, in our DFT code (576 atoms): 211 s on one H100.", "dielectric-dependent r²SCAN hybrid single point of the host alone in the dipole's cell, with a search for lower electronic states, in our DFT code (576 atoms): 120 s on one H200.", "r²SCAN relaxation of the host alone in the perfect supercell, with a search for lower electronic states, in our DFT code (576 atoms): 41 s on one H100.", "r²SCAN relaxation of the defect in the perfect supercell, with a search for lower electronic states, in our DFT code, 5 runs (576 atoms): 80 to 119 s each on one H100.", "r²SCAN relaxation of the defect in the perfect supercell, with a search for lower electronic states, in our DFT code (576 atoms): 94 s on one H200.", "HSE06 single point of the defect in the perfect supercell, with a search for lower electronic states, in our DFT code (576 atoms): 302 s on one H200.", "HSE06 single point of the host alone in the perfect supercell, with a search for lower electronic states, in our DFT code (576 atoms): 87 s on one H200.", "HSE06 single point of the defect in the perfect supercell, with a search for lower electronic states, in our DFT code, 2 runs (576 atoms): 193 to 248 s each on one H100.", "dielectric-dependent r²SCAN hybrid single point of the defect in the perfect supercell, with a search for lower electronic states, in our DFT code (576 atoms): 222 s on one H100.", "dielectric-dependent r²SCAN hybrid single point of the host alone in the perfect supercell, with a search for lower electronic states, in our DFT code (576 atoms): 114 s on one H200."]}